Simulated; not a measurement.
{"formula": "CaCd2As2", "space_group": "P-3m1", "property": "orbital make-up of the electronic states", "method": {"name": "r²SCAN, with Löwdin's projections of the states", "program": "our DFT code", "known_error": "In our tests on 61 crystals, our DFT code and VASP agreed within 0.05 eV on a centre and 1 point on a share nine times in ten, but another choice of orbitals often changes a share by 10 to 60% of itself, and typically moves a centre by 0.1 eV, or by 0.3 for an early metal's d and 0.7 for a metal's p."}, "notes": ["Our DFT code projects the states on free atoms' orbitals, made orthogonal by Löwdin's method, and our own script averages over energy, so counts and shares are approximate.", "A shell's centre is the mean energy of the middle 80% of its filled states, over all its element's atoms, and its marks are the means around their 10% and 90% points. Its count includes its share of the bonds, so a formally empty shell has one too.", "In our tests against measurement (in arXiv:1505.05245 and arXiv:2007.11150), r²SCAN put the d states of Zn and Cd 1.6 to 3.2 eV too high.", "Energies are from the valence-band top, and states are counted down to −17 eV. A shell may have gaps between its marks, so its centre is a mean and needn't be a level. Weight in a distant band can pull a mark far out, and the centre too.", "The shares of the highest filled and the lowest empty state are means over any states that are degenerate with them. Those within 0.3 eV can differ, since a flatter band nearby can outweigh that state.", "The empty d shell of Ca is projected on for the shares, and not for the counts.", "The d shell of Ca is wide enough to take in part of the neighbours' states, so its weight in the filled states can be too high."], "caution": "Some of these results are doubtful; see the notes after them.", "values": {"filled_shells": {"Cd 4d": {"electrons_per_atom": 10.0, "centre_eV": -8.99, "lower_mark_eV": -9.4, "upper_mark_eV": -8.5}, "As 4s": {"electrons_per_atom": 1.8, "centre_eV": -10.76, "lower_mark_eV": -11.5, "upper_mark_eV": -6.8}, "As 4p": {"electrons_per_atom": 4.8, "centre_eV": -2.43, "lower_mark_eV": -4.9, "upper_mark_eV": -1.0}}, "shares_within_0.3_eV_of_the_valence_band_top_percent": {"As 4p": 90, "Cd 4d": 3, "Ca 3d": 3, "the rest": 3}, "shares_within_0.3_eV_of_the_conduction_band_bottom_percent": {"As 4s": 25, "As 4p": 9, "Ca 3d": 3, "the rest": 62}, "shares_of_the_highest_filled_state_percent": {"As 4p": 94, "Cd 4d": 4, "the rest": 2}, "shares_of_the_lowest_empty_state_percent": {"As 4s": 38, "As 4p": 8, "Ca 3d": 1, "the rest": 52}}, "structure": {"cell": {"a": 4.408, "c": 7.195}, "sites": [["Ca", "1a", 0, 0, 0], ["Cd", "2d", "1/3", "2/3", 0.3662], ["As", "2d", "1/3", "2/3", 0.7625]], "relaxed_in": "r²SCAN", "starting_structure": "a measured one from the Crystallography Open Database"}, "ground_state": {"method": "r²SCAN", "program": "our DFT code", "energy_above_hull_meV_per_atom": 0, "magnetic_order": "none"}, "notes_on_the_results": {"notes": ["The rest of the states lies in shells that aren't named, such as most elements' outer s, or in no orbital, as between the atoms. At the conduction-band bottom it is so large that the named shells are a poor description. Most metals' empty p shells aren't projected on, so their neighbours' counts and shares take in part of that weight.", "The remaining notes are on the crystal's structure and ground state.", "At its size, the gap in r²SCAN is typically 20 to 40% too narrow, by our tests, and can be under half the real one."]}, "run_times": {"this_property": ["Our DFT code, r²SCAN single point with density of states, 2 runs (5 atoms, 256 k-points, 1,800-point k-mesh for the density of states): 23 to 40 s each on 4 vCPUs (Intel Xeon).", "Of these, the runs added for the analysis of the shells used 92 vCPU-seconds.", "Of these, the runs added for the analysis of the band edges used 2.7 vCPU-minutes."]}}